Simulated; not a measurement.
{"formula": "RaF2", "space_group": "Fm-3m", "property": "effective masses", "method": {"name": "r²SCAN without spin–orbit coupling or phonons, as the bare bands' conductivity masses, averaged over each edge's carriers at 300 K", "program": "The DFT code and BoltzTraP2 26.3.1"}, "notes": ["The distance to the next band is the least at one k-point, among the states within 0.1 eV of the edge.", "Spin–orbit coupling on its heavy atoms can change the masses markedly.", "Coordinates of k are in the reciprocal axes of the conventional cell.", "The remaining notes are on the crystal's structure and ground state.", "Nearly all the compounds of Ra from which the hull is built are copies of like elements' compounds, so a missing competing phase is likelier than usual.", "The gap of a halide in r²SCAN is typically 25 to 35% too narrow, by our tests.", "With spin–orbit coupling a gap in r²SCAN is usually too narrow, so it needn't be nearer the real one than the gap without."], "caution": "Some of these results are doubtful; see the notes after them.", "values": {"electron_mass_mₑ": 0.44, "electron_density_of_states_mass_mₑ": 0.43, "effective_density_of_conduction_states_at_300_K_per_cm3": 7.1e+18, "conduction_bottom_at": "Γ", "distance_to_the_next_conduction_band_eV": 3.73, "hole_mass_mₑ": 4.9, "hole_density_of_states_mass_mₑ": 25, "effective_density_of_valence_states_at_300_K_per_cm3": 3.1e+21, "valence_top_at": "near k = (0.48, 0.48, 0)", "distance_to_the_next_valence_band_eV": 0.0}, "structure": {"cell": {"a": 6.391}, "sites": [["Ra", "4a", 0, 0, 0], ["F", "8c", 0.25, 0.25, 0.25]], "relaxed_in": "r²SCAN", "starting_structure": "a measured one from the Crystallography Open Database"}, "ground_state": {"method": "r²SCAN", "program": "dft", "energy_above_hull_meV_per_atom": 0, "magnetic_order": "none"}, "notes_on_the_results": {"on_the_method": {"known_error": "We have no test on bands as narrow as its holes', whose masses depend strongly on the functional, and whose real carriers often hop as small polarons, while in our tests the electrons' masses of 12 semiconductors were 8% off HSE06's."}}, "run_times": {"this_property": ["r²SCAN single point with band energies, 7 runs (3 atoms, 5×5×5 k-mesh): from 2 s (bands at 35 k-points) to 7 s (bands at 320 k-points) on 4 vCPUs, summing to 31 s.", "BoltzTraP2, band interpolation and Boltzmann transport (3 atoms, 6 bands, 448 irreducible k-points): 31 s on 4 vCPUs (AMD EPYC).", "Together these used 4.1 vCPU-minutes."]}}